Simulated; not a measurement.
{"series": "the O vacancy + H₂ → 2 H on its cations, at the vacancy that O75 leaves in a stack of amorphous Al₂O₃ on amorphous InGa₃Zn₂O₈, and in stacks made from the same glass, by the channel's share of In among In and Ga", "what_changes": "the channel's share of In among In and Ga, and with it the glass's own bonds and built-in field, as it rearranged when its cations were replaced. So a change between members is partly an accident of this small cell, and needn't have the sign of the mean over a film", "about": "These values are gathered from the members' own records, and the series may have further members that aren't given here. A pair of members is compared in the methods that have both. The methods disagree on it if two put it in opposite orders, each by more than any stated margin, and it's otherwise too close to tell if one is within that margin. Signs are counted likewise. A percentage is null where the mean size is within the margin. Agreement between methods doesn't show that they're right.", "quantities": [{"quantity": "the barrier from the start, in eV", "methods_and_checks": ["Plane-wave PAW DFT, with waves that fade out about a cutoff of 510 eV and end at 561, the one k-point (¼, ¼, ¼) and 0.01 eV of Gaussian smearing. A learned potential proposed each route, and r²SCAN and HSE06 each relaxed its ends and its elastic band, unless a member's note says otherwise. The other hybrids are single points on HSE06's path, and the other functionals on r²SCAN's. Each member has its own lowest route, so the partner atoms can differ, as well as what the series changes. A route has a start and an end. Each is this route's own local minimum, with the reactants or the products side by side, and their lowest form can lie well under it. A site alone was relaxed once from the clean stack's structure, with no search for lower forms. Against 10 measured activation energies of H₂'s reaction with dangling bonds and of the H's loss, with zero-point terms, HSE06 was 0.35 eV off on average (16% of their size). That missed our marks, but beat predicting no change between like cases. The others' mean misses were: HISS 0.36 eV (17%), r²SCAN 0.39 eV (18%). At the Si and Ge of a channel, its barriers counted from H₂ in the gas were on average 0.33 eV too low (21%), and its energies to free an H atom 0.48 eV too high (18%). Some of the measured barriers count from H₂ dissolved in the oxide, which could move that first error by 0.1 eV (6%) either way. Those are all in Si, SiGe, SiC or SiO₂, and no other material's, passivant's or step's energy was checked."], "members": [{"member": "25%: a vacancy of O, with amorphous InGa₃Zn₂O₈", "note": "The two paths differ in whether In33–O224 and Zn56–H271 change, so some of the functionals' spread may come from that.", "HSE06": 0.89, "HISS": 0.82, "r²SCAN": 0.81, "r²SCAN+rVV10": 0.82, "RPBE": 1.0}, {"member": "50%: a vacancy of O, with amorphous InGaZnO₄", "note": "In HSE06 and r²SCAN the program warned that an end may lie above its minimum, which would make the barrier from it too low. In HSE06 the path passes a well of at least 0.30 eV, so it is more than one step, and only one of its tops was climbed. In r²SCAN the path passes a well of at least 0.29 eV, so it is more than one step, and only one of its tops was climbed. In r²SCAN the path dips at least 0.08 eV under its end on that side of the top, so the barrier from that dip is higher. The two paths differ in whether O82–Al176, In33–H271, In36–O70 and O82–Al149 change, so some of the functionals' spread may come from that.", "HSE06": 1.59, "HISS": 1.72, "r²SCAN": 1.49, "r²SCAN+rVV10": 1.5, "RPBE": 1.5}], "agreement": {"margin": 0.05, "all methods": {"on_each_member's_sign": {"agree": 2, "disagree": 0}, "on_each_pair's_order": {"agree": 1, "disagree": 0}}, "HISS against HSE06": {"on_each_member's_sign": {"agree": 2, "disagree": 0}, "on_each_pair's_order": {"agree": 1, "disagree": 0}, "mean_difference": 0.03, "mean_absolute_difference_as_percent_of_the_mean_size": 8.1, "mean_absolute_difference_in_changes_between_members_as_percent_of_their_mean_size": 28.6}, "r²SCAN against HSE06": {"on_each_member's_sign": {"agree": 2, "disagree": 0}, "on_each_pair's_order": {"agree": 1, "disagree": 0}, "mean_difference": -0.09, "mean_absolute_difference_as_percent_of_the_mean_size": 7.3, "mean_absolute_difference_in_changes_between_members_as_percent_of_their_mean_size": 2.9}, "r²SCAN+rVV10 against HSE06": {"on_each_member's_sign": {"agree": 2, "disagree": 0}, "on_each_pair's_order": {"agree": 1, "disagree": 0}, "mean_difference": -0.08, "mean_absolute_difference_as_percent_of_the_mean_size": 6.5, "mean_absolute_difference_in_changes_between_members_as_percent_of_their_mean_size": 2.9}, "RPBE against HSE06": {"on_each_member's_sign": {"agree": 2, "disagree": 0}, "on_each_pair's_order": {"agree": 1, "disagree": 0}, "mean_difference": 0.01, "mean_absolute_difference_as_percent_of_the_mean_size": 8.1, "mean_absolute_difference_in_changes_between_members_as_percent_of_their_mean_size": 28.6}}}, {"quantity": "the reverse barrier, in eV", "methods_and_checks": ["Plane-wave PAW DFT, with waves that fade out about a cutoff of 510 eV and end at 561, the one k-point (¼, ¼, ¼) and 0.01 eV of Gaussian smearing. A learned potential proposed each route, and r²SCAN and HSE06 each relaxed its ends and its elastic band, unless a member's note says otherwise. The other hybrids are single points on HSE06's path, and the other functionals on r²SCAN's. Each member has its own lowest route, so the partner atoms can differ, as well as what the series changes. A route has a start and an end. Each is this route's own local minimum, with the reactants or the products side by side, and their lowest form can lie well under it. A site alone was relaxed once from the clean stack's structure, with no search for lower forms. Against 10 measured activation energies of H₂'s reaction with dangling bonds and of the H's loss, with zero-point terms, HSE06 was 0.35 eV off on average (16% of their size). That missed our marks, but beat predicting no change between like cases. The others' mean misses were: HISS 0.36 eV (17%), r²SCAN 0.39 eV (18%). At the Si and Ge of a channel, its barriers counted from H₂ in the gas were on average 0.33 eV too low (21%), and its energies to free an H atom 0.48 eV too high (18%). Some of the measured barriers count from H₂ dissolved in the oxide, which could move that first error by 0.1 eV (6%) either way. Those are all in Si, SiGe, SiC or SiO₂, and no other material's, passivant's or step's energy was checked."], "members": [{"member": "25%: a vacancy of O, with amorphous InGa₃Zn₂O₈", "note": "The two paths differ in whether In33–O224 and Zn56–H271 change, so some of the functionals' spread may come from that.", "HSE06": 1.11, "HISS": 1.28, "r²SCAN": 1.05, "r²SCAN+rVV10": 1.05, "RPBE": 1.06}, {"member": "50%: a vacancy of O, with amorphous InGaZnO₄", "note": "In HSE06 and r²SCAN the program warned that an end may lie above its minimum, which would make the barrier from it too low. In HSE06 the path passes a well of at least 0.30 eV, so it is more than one step, and only one of its tops was climbed. In r²SCAN the path passes a well of at least 0.29 eV, so it is more than one step, and only one of its tops was climbed. In r²SCAN the path dips at least 0.08 eV under its end on that side of the top, so the barrier from that dip is higher. The two paths differ in whether O82–Al176, In33–H271, In36–O70 and O82–Al149 change, so some of the functionals' spread may come from that.", "HSE06": 1.05, "HISS": 1.33, "r²SCAN": 0.89, "r²SCAN+rVV10": 0.86, "RPBE": 0.55}, {"member": "75%: a vacancy of O, with amorphous In₃GaZn₂O₈", "note": "In HSE06 and r²SCAN the program warned that an end may lie above its minimum, which would make the barrier from it too low. In HSE06 an atom over 5 Å away moves by over 0.4 Å between the ends, so the energies may include a change in the stack itself. In HSE06 the path from the start has to climb at least 1.11 eV out of a well past the top, which is more than its barrier. So no rate is given that way. In HSE06 the path passes a well of at least 1.11 eV, so it is more than one step, and only one of its tops was climbed. In HSE06 the path dips at least 1.11 eV under its end on that side of the top, so the barrier from that dip is higher. In r²SCAN the path from the end has to climb at least 1.07 eV out of a well past the top, which is more than its barrier. So no rate is given that way. In r²SCAN the path passes a well of at least 1.07 eV, so it is more than one step, and only one of its tops was climbed. In r²SCAN the path dips at least 0.80 eV under its start on that side of the top, so the barrier from that dip is higher. The two paths differ in whether Ga11–O264, In38–O224, Zn44–O104, In21–O72, In36–O224, Zn44–O264 and O134–Al179 change, so some of the functionals' spread may come from that."}]}, {"quantity": "the reaction energy, in eV", "methods_and_checks": ["Plane-wave PAW DFT, with waves that fade out about a cutoff of 510 eV and end at 561, the one k-point (¼, ¼, ¼) and 0.01 eV of Gaussian smearing. A learned potential proposed each route, and r²SCAN and HSE06 each relaxed its ends and its elastic band, unless a member's note says otherwise. The other hybrids are single points on HSE06's path, and the other functionals on r²SCAN's. Each member has its own lowest route, so the partner atoms can differ, as well as what the series changes. A route has a start and an end. Each is this route's own local minimum, with the reactants or the products side by side, and their lowest form can lie well under it. A site alone was relaxed once from the clean stack's structure, with no search for lower forms. Against 10 measured activation energies of H₂'s reaction with dangling bonds and of the H's loss, with zero-point terms, HSE06 was 0.35 eV off on average (16% of their size). That missed our marks, but beat predicting no change between like cases. The others' mean misses were: HISS 0.36 eV (17%), r²SCAN 0.39 eV (18%). At the Si and Ge of a channel, its barriers counted from H₂ in the gas were on average 0.33 eV too low (21%), and its energies to free an H atom 0.48 eV too high (18%). Some of the measured barriers count from H₂ dissolved in the oxide, which could move that first error by 0.1 eV (6%) either way. Those are all in Si, SiGe, SiC or SiO₂, and no other material's, passivant's or step's energy was checked."], "members": [{"member": "25%: a vacancy of O, with amorphous InGa₃Zn₂O₈", "note": "The two paths differ in whether In33–O224 and Zn56–H271 change, so some of the functionals' spread may come from that.", "HSE06": -0.22, "HISS": -0.46, "r²SCAN": -0.24, "r²SCAN+rVV10": -0.23, "RPBE": -0.06}, {"member": "50%: a vacancy of O, with amorphous InGaZnO₄", "note": "In HSE06 and r²SCAN the program warned that an end may lie above its minimum, which would make the barrier from it too low. In HSE06 the path passes a well of at least 0.30 eV, so it is more than one step, and only one of its tops was climbed. In r²SCAN the path passes a well of at least 0.29 eV, so it is more than one step, and only one of its tops was climbed. In r²SCAN the path dips at least 0.08 eV under its end on that side of the top, so the barrier from that dip is higher. The two paths differ in whether O82–Al176, In33–H271, In36–O70 and O82–Al149 change, so some of the functionals' spread may come from that.", "HSE06": 0.54, "HISS": 0.39, "r²SCAN": 0.6, "r²SCAN+rVV10": 0.64, "RPBE": 0.95}], "agreement": {"margin": 0.05, "all methods": {"on_each_member's_sign": {"agree": 2, "disagree": 0}, "on_each_pair's_order": {"agree": 1, "disagree": 0}}, "HISS against HSE06": {"on_each_member's_sign": {"agree": 2, "disagree": 0}, "on_each_pair's_order": {"agree": 1, "disagree": 0}, "mean_difference": -0.195, "mean_absolute_difference_as_percent_of_the_mean_size": 51.3, "mean_absolute_difference_in_changes_between_members_as_percent_of_their_mean_size": 11.8}, "r²SCAN against HSE06": {"on_each_member's_sign": {"agree": 2, "disagree": 0}, "on_each_pair's_order": {"agree": 1, "disagree": 0}, "mean_difference": 0.02, "mean_absolute_difference_as_percent_of_the_mean_size": 10.5, "mean_absolute_difference_in_changes_between_members_as_percent_of_their_mean_size": 10.5}, "r²SCAN+rVV10 against HSE06": {"on_each_member's_sign": {"agree": 2, "disagree": 0}, "on_each_pair's_order": {"agree": 1, "disagree": 0}, "mean_difference": 0.045, "mean_absolute_difference_as_percent_of_the_mean_size": 14.5, "mean_absolute_difference_in_changes_between_members_as_percent_of_their_mean_size": 14.5}, "RPBE against HSE06": {"on_each_member's_sign": {"agree": 2, "disagree": 0}, "on_each_pair's_order": {"agree": 1, "disagree": 0}, "mean_difference": 0.285, "mean_absolute_difference_as_percent_of_the_mean_size": 75.0, "mean_absolute_difference_in_changes_between_members_as_percent_of_their_mean_size": 32.9}}}, {"quantity": "the top's height over the separated reactants, with the site neutral, any molecule in the gas and any carrier at the band edge of the material that each member names, in eV", "methods_and_checks": ["Plane-wave PAW DFT, with waves that fade out about a cutoff of 510 eV and end at 561, the one k-point (¼, ¼, ¼) and 0.01 eV of Gaussian smearing. A learned potential proposed each route, and r²SCAN and HSE06 each relaxed its ends and its elastic band, unless a member's note says otherwise. The other hybrids are single points on HSE06's path, and the other functionals on r²SCAN's. Each member has its own lowest route, so the partner atoms can differ, as well as what the series changes. A route has a start and an end. Each is this route's own local minimum, with the reactants or the products side by side, and their lowest form can lie well under it. A site alone was relaxed once from the clean stack's structure, with no search for lower forms. Against 10 measured activation energies of H₂'s reaction with dangling bonds and of the H's loss, with zero-point terms, HSE06 was 0.35 eV off on average (16% of their size). That missed our marks, but beat predicting no change between like cases. The others' mean misses were: HISS 0.36 eV (17%), r²SCAN 0.39 eV (18%). At the Si and Ge of a channel, its barriers counted from H₂ in the gas were on average 0.33 eV too low (21%), and its energies to free an H atom 0.48 eV too high (18%). Some of the measured barriers count from H₂ dissolved in the oxide, which could move that first error by 0.1 eV (6%) either way. Those are all in Si, SiGe, SiC or SiO₂, and no other material's, passivant's or step's energy was checked."], "members": [{"member": "25%: a vacancy of O, with amorphous InGa₃Zn₂O₈", "note": "The two paths differ in whether In33–O224 and Zn56–H271 change, so some of the functionals' spread may come from that.", "HSE06": 1.24, "HISS": 1.11, "r²SCAN": 1.1, "r²SCAN+rVV10": 1.01, "RPBE": 1.83}, {"member": "50%: a vacancy of O, with amorphous InGaZnO₄", "note": "In HSE06 and r²SCAN the program warned that an end may lie above its minimum, which would make the barrier from it too low. In HSE06 the path passes a well of at least 0.30 eV, so it is more than one step, and only one of its tops was climbed. In r²SCAN the path passes a well of at least 0.29 eV, so it is more than one step, and only one of its tops was climbed. In r²SCAN the path dips at least 0.08 eV under its end on that side of the top, so the barrier from that dip is higher. The two paths differ in whether O82–Al176, In33–H271, In36–O70 and O82–Al149 change, so some of the functionals' spread may come from that.", "HSE06": 2.1, "HISS": 2.15, "r²SCAN": 1.92, "r²SCAN+rVV10": 1.82, "RPBE": 2.44}], "agreement": {"margin": 0.05, "all methods": {"on_each_member's_sign": {"agree": 2, "disagree": 0}, "on_each_pair's_order": {"agree": 1, "disagree": 0}}, "HISS against HSE06": {"on_each_member's_sign": {"agree": 2, "disagree": 0}, "on_each_pair's_order": {"agree": 1, "disagree": 0}, "mean_difference": -0.04, "mean_absolute_difference_as_percent_of_the_mean_size": 5.4, "mean_absolute_difference_in_changes_between_members_as_percent_of_their_mean_size": 20.9}, "r²SCAN against HSE06": {"on_each_member's_sign": {"agree": 2, "disagree": 0}, "on_each_pair's_order": {"agree": 1, "disagree": 0}, "mean_difference": -0.16, "mean_absolute_difference_as_percent_of_the_mean_size": 9.6, "mean_absolute_difference_in_changes_between_members_as_percent_of_their_mean_size": 4.7}, "r²SCAN+rVV10 against HSE06": {"on_each_member's_sign": {"agree": 2, "disagree": 0}, "on_each_pair's_order": {"agree": 1, "disagree": 0}, "mean_difference": -0.255, "mean_absolute_difference_as_percent_of_the_mean_size": 15.3, "mean_absolute_difference_in_changes_between_members_as_percent_of_their_mean_size": 5.8}, "RPBE against HSE06": {"on_each_member's_sign": {"agree": 2, "disagree": 0}, "on_each_pair's_order": {"agree": 1, "disagree": 0}, "mean_difference": 0.465, "mean_absolute_difference_as_percent_of_the_mean_size": 27.8, "mean_absolute_difference_in_changes_between_members_as_percent_of_their_mean_size": 29.1}}}]}